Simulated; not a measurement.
{"subject": "A step of wet etching: the Si–O bond of Si(CH(CH₃)₂)(OH)₂–OSiH₃, attacked in water by OH⁻, with 3 further water molecules", "context": "The cluster is a free molecule that stands for one site of a low-k film or a silane's monolayer, with no lattice to hold it. The etchant is met in TMAH, KOH and ammonia baths. Clusters and etchants are crossed systematically, so this needn't be a workable etch, and one step's rate isn't a film's etch rate.", "cluster_smiles": "CC(C)[Si:1](O)(O)[O:2][SiH3]", "etchant_smiles": "[OH-:3]", "numbered_atoms": "1 is the centre, 2 leaves it, and 3 or an atom like it attacks. Protons on N, O, S and halogens are free to move, so the names are of the starting forms.", "total_charge": -1, "method": {"search": "A learned potential (OrbMol-v2), with a correction for the solvent that we fitted to DFT, searched at random for the complexes, intermediates and saddles, with protons passing directly or by way of the other molecules. It kept only paths on which the named etchant breaks the named bond, though a water may bind the centre too, and which leave the cluster's other bonds whole. So an attack by another of the molecules, on another bond or on a capping group may be faster. Most of that search ran on a quicker network that we taught to copy the potential, which then refined the lowest. All structures are closed shells, so no path by way of radicals, or of the solid's own electrons and holes, was searched.", "structures_and_vibrations": "B3LYP-D4 in PySCF, in a C-PCM continuum of water with SMD's radii (but at least 2 Å for metals), then converged the lowest candidates, followed each saddle downhill to both its ends by relaxations in short steps, and gave the vibrations, by differences of its forces. Its basis is def2-SVP on H to F, and def2-TZVP on heavier atoms without the main groups' f functions, with diffuse functions on N, chalcogens and halogens. Every structure, vibration and energy here is from DFT or beyond. ", "energies": "Final energies are single points by PySCF, in the def2-TZVPD basis with density fitting, in SMD's continuum of water at 25 °C, with SMD18's radii for Br and I and at least 2 Å for each metal. Elements past Kr have def2's scalar-relativistic core potentials, and there is no other relativity, no spin–orbit coupling and no counterpoise correction. The second continuum is C-PCM, with 1.2 times the van der Waals radii (1.32 Å for H, and at least 2.4 Å for metals) and no surface tensions. The values in a vacuum are on the same structures. There most ions with two or more negative charges don't bind their last electrons, which only the basis holds in. CCSD(T) is a composite estimate of its basis limit in a vacuum, with ωB97M-V's solvation energy added: Hartree–Fock in quadruple zeta, MP2's correlation extrapolated from triple and quadruple zeta (both by PySCF), and Psi4's DLPNO-CCSD(T) less its local MP2 in triple zeta, with its normal cut-offs, but for a tight one on pairs and looser ones on triples. The bases are jun-cc-pV(n+d)Z for H, B to F and Al to Cl, cc-pwCVnZ for the d block, and aug-cc-pwCVnZ less its highest diffuse shell for the heavier p block, with core potentials from Cu on. The d block's outer cores and the heavier p block's d shells are correlated, and other cores are frozen. On 14 small reactions of ours, the local approximation was 0.014 eV (0.6% of their mean size) from canonical CCSD(T) on average, and at most 0.04 eV (3%), and bound every complex a little too weakly.", "charges_and_bond_orders": "Charges, Wiberg's bond orders (both in intrinsic atomic orbitals) and frontier levels are ωB97M-V's in SMD. Atoms are numbered by their lines in that point's own structure, and angles are in degrees.", "free_energies": "A free energy adds to each method's energy the zero-point and thermal terms of a rigid rotor and harmonic oscillator, with Grimme's free-rotor entropy for soft modes, at 1 mol/L. Each state is the lowest arrangement that was found for it, with no symmetry number or entropy of conformers, so values are for one bond. Changes of conformer and of hydrogen bonds, the moves of protons away from an intermediate's centre or within the reactants' and products' complexes, and a metal's uptake of water are all taken to be fast.", "barriers_and_rates": "The barrier is the largest rise in free energy along the path, from the separate reactants, their complex, or any intermediate that is reached before that rise's top. B3LYP-D4, with estimated thermal terms, judges which minima off the path are so reached. But where such a minimum seemed deep enough to raise the barrier, and its way in lay within about 30 kJ/mol of that top, ωB97M-V at 25 °C settles it for all methods. Every method's barrier is along the path that is lowest by ωB97M-V, which needn't be its own lowest. Rates are Eyring's, with no tunnelling or recrossing. The continuum is that of pure water at 25 °C at every temperature, which is a rough stand-in for a hot or concentrated bath, and its own entropy is counted in the energy. Bringing molecules together costs a gas's entropy here, so a barrier from the separate reactants probably grows too fast with temperature, by roughly 15 kJ/mol in 100 K, and these rates give no reliable activation energy."}, "known_errors": "These calculations missed their check against measurements, in every method. On 31 measured rates of molecules in water, ωB97M-V's barriers are 13 kJ/mol (17%) off on average, which is over a hundredfold in rate. It orders 49 of 53 clearly different pairs of molecules' rates rightly, but its differences are about as far off as the measured ones are large. Against 19 etch rates of Si, Ge and their compounds, each taken as one site's barrier, it's 27 kJ/mol (30%) off, and orders only 16 of 21 clear pairs rightly, so it doesn't predict selectivities. Its 22 activation energies are 30 kJ/mol (51%) too low on average. No molecule tested an oxidation, fluoride's attack on Si, or any bond of Si or Ge but Si–O, and nothing tested HfO₂, ZrO₂, a low-k film or any III–V compound but AlN. For Si–O bonds, ωB97M-V's barriers are 13 kJ/mol (19%) too high on average for four methylsiloxanes with H₃O⁺ and OH⁻, but 30 (30%) too low against six etch rates of silica. Water's own path also runs in such a bath, so a barrier above water's doesn't mean that this etchant slows the step. In our own tests, three new searches in place of the one, with an earlier and less thorough way of following them up, moved 102 barriers by 4 kJ/mol (6%) on average, 13 of them by over 10, and by at most 26. Converging and vibrating the structures again in a triple-zeta basis on every atom moved 21 smaller cases' barriers by 1.2 kJ/mol (1.4%) on average, and by at most 4. The forces leave out the grid's response. Adding it, on a finer grid, moved 34 structures' free energies by 0.3 kJ/mol on average (0.4% of a typical barrier), and by at most 3.", "separate_reactants": {"about": "The zero of every level is the cluster alone at 1 mol/L, and the etchant together with its waters at 1 mol/L, each in the continuum.", "cluster": {"centre": "Si4", "centre's_charge": 1.84, "centre's_neighbours": [{"atoms": "Si4–O7", "group": "O(Si), which leaves", "length_ang": 1.638, "bond_order": 0.71, "charge": -1.02, "hydrogen_bonds_accepted": 0}, {"atoms": "Si4–C2", "group": "CH(C)(C)", "length_ang": 1.859, "bond_order": 0.76, "charge": -0.56, "angle_from_the_leaving_atom": 111}, {"atoms": "Si4–O5", "group": "OH", "length_ang": 1.645, "bond_order": 0.76, "charge": -0.91, "hydrogen_bonds_accepted": 0, "angle_from_the_leaving_atom": 111}, {"atoms": "Si4–O6", "group": "OH", "length_ang": 1.65, "bond_order": 0.75, "charge": -0.91, "hydrogen_bonds_accepted": 0, "angle_from_the_leaving_atom": 107}], "highest_filled_eV": -10.158, "lowest_empty_eV": 0.814}, "etchant_with_its_waters": {"molecules": "OH⁻ + 3 H₂O", "highest_filled_eV": -9.85}}, "mechanism": "associative: the centre takes a new group, and the bond breaks afterwards", "lowest_path_found": [{"point": "the reactants' complex", "molecules": "Si₂C₃H₁₁O₃⁻ + 4 H₂O", "free_energy_at_25_C_kJ_per_mol": {"ωB97M-V": -11.4, "PBE0-D3(BJ)": -11.1, "r²SCAN-D4": -16.3, "LC-ωPBE-D3(BJ)": -5.7, "ωB97M-V in C-PCM": -12.3}, "energy_without_thermal_terms_by_ωB97M-V_kJ_per_mol": -87.1, "centre": "Si4", "centre's_charge": 1.77, "centre's_neighbours": [{"atoms": "Si4–O7", "group": "O(Si), which leaves", "length_ang": 1.669, "bond_order": 0.67, "charge": -1.02, "hydrogen_bonds_accepted": 0}, {"atoms": "Si4–C2", "group": "CH(C)(C)", "length_ang": 1.874, "bond_order": 0.73, "charge": -0.55, "angle_from_the_leaving_atom": 107}, {"atoms": "Si4–O5", "group": "O", "length_ang": 1.605, "bond_order": 0.9, "charge": -1.04, "hydrogen_bonds_accepted": 3, "angle_from_the_leaving_atom": 110}, {"atoms": "Si4–O6", "group": "OH", "length_ang": 1.663, "bond_order": 0.73, "charge": -0.94, "hydrogen_bonds_accepted": 0, "angle_from_the_leaving_atom": 106}]}, {"point": "saddle 1", "what": "Between the two ends of its descents, Si4–O9 forms.", "unstable_mode_per_cm": "172i", "that_mode_mostly_changes": ["Si4–O9"], "free_energy_at_25_C_kJ_per_mol": {"ωB97M-V": 45.6, "PBE0-D3(BJ)": 53.3, "r²SCAN-D4": 44.2, "LC-ωPBE-D3(BJ)": 55.8, "ωB97M-V in C-PCM": 42.6}, "energy_without_thermal_terms_by_ωB97M-V_kJ_per_mol": -32.0, "centre": "Si4", "centre's_charge": 1.77, "centre's_neighbours": [{"atoms": "Si4–O7", "group": "O(Si), which leaves", "length_ang": 1.69, "bond_order": 0.63, "charge": -1.03, "hydrogen_bonds_accepted": 0}, {"atoms": "Si4–C2", "group": "CH(C)(C)", "length_ang": 1.881, "bond_order": 0.74, "charge": -0.53, "angle_from_the_leaving_atom": 102}, {"atoms": "Si4–O5", "group": "OH", "length_ang": 1.67, "bond_order": 0.72, "charge": -0.91, "hydrogen_bonds_accepted": 0, "angle_from_the_leaving_atom": 97}, {"atoms": "Si4–O6", "group": "OH", "length_ang": 1.669, "bond_order": 0.73, "charge": -0.91, "hydrogen_bonds_accepted": 0, "angle_from_the_leaving_atom": 96}, {"atoms": "Si4–O9", "group": "OH", "length_ang": 2.362, "bond_order": 0.22, "charge": -0.9, "hydrogen_bonds_accepted": 2, "angle_from_the_leaving_atom": 174}]}, {"point": "intermediate 1", "what": "an adduct", "molecules": "Si₂C₃H₁₃O₄⁻ + 3 H₂O", "free_energy_at_25_C_kJ_per_mol": {"ωB97M-V": 32.5, "PBE0-D3(BJ)": 41.7, "r²SCAN-D4": 33.1, "LC-ωPBE-D3(BJ)": 41.8, "ωB97M-V in C-PCM": 30.4}, "energy_without_thermal_terms_by_ωB97M-V_kJ_per_mol": -55.3, "centre": "Si4", "centre's_charge": 1.74, "centre's_neighbours": [{"atoms": "Si4–O7", "group": "O(Si), which leaves", "length_ang": 1.866, "bond_order": 0.47, "charge": -1.02, "hydrogen_bonds_accepted": 1}, {"atoms": "Si4–C2", "group": "CH(C)(C)", "length_ang": 1.902, "bond_order": 0.72, "charge": -0.52, "angle_from_the_leaving_atom": 95}, {"atoms": "Si4–O5", "group": "OH", "length_ang": 1.698, "bond_order": 0.69, "charge": -0.92, "hydrogen_bonds_accepted": 0, "angle_from_the_leaving_atom": 86}, {"atoms": "Si4–O6", "group": "OH", "length_ang": 1.714, "bond_order": 0.66, "charge": -0.89, "hydrogen_bonds_accepted": 1, "angle_from_the_leaving_atom": 87}, {"atoms": "Si4–O9", "group": "OH", "length_ang": 1.779, "bond_order": 0.54, "charge": -0.9, "hydrogen_bonds_accepted": 1, "angle_from_the_leaving_atom": 167}]}, {"point": "saddle 2", "what": "Between the two ends of its descents, Si4–O7 breaks.", "unstable_mode_per_cm": "168i", "that_mode_mostly_changes": ["Si4–O7"], "free_energy_at_25_C_kJ_per_mol": {"ωB97M-V": 40.3, "PBE0-D3(BJ)": 48.3, "r²SCAN-D4": 40.4, "LC-ωPBE-D3(BJ)": 51.5, "ωB97M-V in C-PCM": 38.0}, "energy_without_thermal_terms_by_ωB97M-V_kJ_per_mol": -44.4, "centre": "Si4", "centre's_charge": 1.76, "centre's_neighbours": [{"atoms": "Si4–O7", "group": "O(Si), which leaves", "length_ang": 2.243, "bond_order": 0.25, "charge": -1.05, "hydrogen_bonds_accepted": 1}, {"atoms": "Si4–C2", "group": "CH(C)(C)", "length_ang": 1.885, "bond_order": 0.75, "charge": -0.52, "angle_from_the_leaving_atom": 89}, {"atoms": "Si4–O5", "group": "OH", "length_ang": 1.679, "bond_order": 0.7, "charge": -0.88, "hydrogen_bonds_accepted": 1, "angle_from_the_leaving_atom": 78}, {"atoms": "Si4–O6", "group": "OH", "length_ang": 1.681, "bond_order": 0.7, "charge": -0.89, "hydrogen_bonds_accepted": 1, "angle_from_the_leaving_atom": 80}, {"atoms": "Si4–O9", "group": "OH", "length_ang": 1.703, "bond_order": 0.65, "charge": -0.94, "hydrogen_bonds_accepted": 0, "angle_from_the_leaving_atom": 166}]}, {"point": "the products' complex", "molecules": "SiC₃H₁₀O₃ + SiH₃O⁻ + 3 H₂O", "free_energy_at_25_C_kJ_per_mol": {"ωB97M-V": -5.4, "PBE0-D3(BJ)": -8.1, "r²SCAN-D4": -14.9, "LC-ωPBE-D3(BJ)": 0.8, "ωB97M-V in C-PCM": -10.5}, "energy_without_thermal_terms_by_ωB97M-V_kJ_per_mol": -79.8, "centre": "Si4", "centre's_charge": 1.82, "centre's_neighbours": [{"atoms": "Si4–O7", "group": "O(Si), which leaves", "length_ang": 3.618, "bond_order": 0, "charge": -1.03, "hydrogen_bonds_accepted": 3}, {"atoms": "Si4–C2", "group": "CH(C)(C)", "length_ang": 1.867, "bond_order": 0.74, "charge": -0.55}, {"atoms": "Si4–O5", "group": "OH", "length_ang": 1.656, "bond_order": 0.73, "charge": -0.92, "hydrogen_bonds_accepted": 1}, {"atoms": "Si4–O6", "group": "OH", "length_ang": 1.638, "bond_order": 0.78, "charge": -0.96, "hydrogen_bonds_accepted": 0}, {"atoms": "Si4–O9", "group": "OH", "length_ang": 1.652, "bond_order": 0.75, "charge": -0.91, "hydrogen_bonds_accepted": 0}]}], "barrier": {"at_25_C_kJ_per_mol": {"ωB97M-V": 57.0, "PBE0-D3(BJ)": 64.4, "r²SCAN-D4": 60.6, "LC-ωPBE-D3(BJ)": 61.4, "ωB97M-V in C-PCM": 54.9}, "range_over_the_methods_kJ_per_mol": 9.5, "that_range_as_percent_of_ωB97M-V's_barrier": 17, "by_ωB97M-V_it_runs": "from the reactants' complex to saddle 1", "its_parts_by_ωB97M-V_kJ_per_mol": {"energy_in_a_vacuum": 52.1, "the_continuum": 3.0, "zero_point_energy": -2.0, "thermal_enthalpy": -2.9, "minus_T_times_entropy": 6.8}, "the_same_rise_by_the_structures'_B3LYP-D4_kJ_per_mol": 71.7}, "rates": [{"celsius": 25, "barrier_by_ωB97M-V_kJ_per_mol": 57.0, "log10_of_the_rate_per_second_with_1_mol_per_L_of_etchant": {"ωB97M-V": 2.8, "PBE0-D3(BJ)": 1.5, "r²SCAN-D4": 2.2, "LC-ωPBE-D3(BJ)": 2.0, "ωB97M-V in C-PCM": 3.2}, "log10_of_the_dilute_rate_constant_from_the_separate_reactants_by_ωB97M-V_L_per_mol_s": 4.8}, {"celsius": 80, "barrier_by_ωB97M-V_kJ_per_mol": 58.0, "log10_of_the_rate_per_second_with_1_mol_per_L_of_etchant": {"ωB97M-V": 4.3, "PBE0-D3(BJ)": 3.2, "r²SCAN-D4": 3.8, "LC-ωPBE-D3(BJ)": 2.9, "ωB97M-V in C-PCM": 4.6}}], "net_reaction": {"about": "That bond's reaction with the neutral reagent, between separate molecules in the continuum with no explicit water, each at 1 mol/L but for water, which is pure. Against eight measured equilibria, ωB97M-V's net reactions are 28 kJ/mol (109%) too favourable for the four in which HF replaces a borate's OH, and 6 (47%) off on average for the rest.", "smiles": "CC(C)[Si](O)(O)O[SiH3] + O >> CC(C)[Si](O)(O)O + O[SiH3]", "free_energy_at_25_C_kJ_per_mol": {"ωB97M-V": 6.9, "PBE0-D3(BJ)": 7.6, "r²SCAN-D4": 5.8, "LC-ωPBE-D3(BJ)": 9.7, "CCSD(T)": 8.5, "ωB97M-V in C-PCM": 7.9}, "energy_without_thermal_terms_by_ωB97M-V_kJ_per_mol": 20.5}, "starts_in_the_search": 10120, "series": ["Si(OH)₂R–OSiH₃, in which what changes is the group R on the centre", "Si(CH(CH₃)₂)(OH)₂–OSiH₃ with each etchant"], "structures_ang": {"the separate cluster": ["C 0.489 1.244 1.410", "C -0.796 0.707 0.752", "C -1.245 1.603 -0.417", "Si -0.623 -1.065 0.216", "O -0.249 -1.964 1.542", "O -2.016 -1.709 -0.389", "O 0.529 -1.221 -0.938", "Si 2.057 -0.969 -1.486", "H 1.330 1.260 0.697", "H 0.796 0.638 2.276", "H 0.341 2.280 1.758", "H -1.598 0.706 1.514", "H -1.399 2.640 -0.074", "H -2.189 1.257 -0.868", "H -0.483 1.630 -1.214", "H -0.163 -2.925 1.452", "H -2.326 -1.414 -1.258", "H 3.034 -1.170 -0.388", "H 2.326 -1.938 -2.574", "H 2.184 0.412 -2.010"], "the reactants' complex": ["C -2.718 -0.814 0.288", "C -1.769 -0.672 -0.915", "C -2.126 0.563 -1.760", "Si 0.027 -0.668 -0.379", "O 0.413 0.489 0.663", "O 0.365 -2.176 0.234", "O 0.941 -0.525 -1.769", "Si 1.956 0.497 -2.547", "O 1.803 -1.939 2.632", "O 0.361 3.031 -0.060", "O 2.930 0.368 1.487", "O -0.226 -0.061 3.168", "H -3.770 -0.882 -0.040", "H -2.640 0.058 0.959", "H -2.497 -1.713 0.886", "H -1.889 -1.568 -1.554", "H -3.175 0.522 -2.101", "H -1.487 0.652 -2.653", "H -2.010 1.492 -1.176", "H 2.401 -1.245 2.274", "H 0.904 -2.190 1.059", "H 1.224 1.676 -3.075", "H 3.035 0.974 -1.644", "H 2.568 -0.233 -3.684", "H 1.065 -1.404 3.005", "H -0.350 3.109 -0.712", "H 0.357 2.061 0.201", "H 1.994 0.466 1.131", "H 3.494 0.333 0.700", "H -1.135 -0.394 3.173", "H -0.047 0.192 2.210"], "saddle 1": ["C -0.295 0.060 2.095", "C 0.105 -0.556 0.743", "C 0.929 -1.839 0.942", "Si 1.035 0.689 -0.317", "O 0.434 2.245 -0.397", "O 1.910 0.107 -1.614", "O 2.370 1.037 0.659", "Si 2.975 2.288 1.510", "O -0.725 0.355 -1.858", "O -1.011 -2.191 -2.287", "O -2.971 0.757 -0.612", "O -3.336 -2.030 -0.712", "H -0.869 -0.664 2.698", "H 0.590 0.350 2.686", "H -0.919 0.959 1.971", "H -0.819 -0.829 0.216", "H 1.880 -1.634 1.460", "H 1.172 -2.327 -0.016", "H 0.371 -2.570 1.555", "H -0.380 2.272 -0.924", "H 1.311 -0.187 -2.317", "H 3.440 3.385 0.619", "H 1.977 2.854 2.455", "H 4.138 1.800 2.294", "H -3.572 1.224 -1.210", "H -0.287 -2.619 -1.807", "H -0.635 0.866 -2.676", "H -0.864 -1.191 -2.149", "H -2.101 0.651 -1.135", "H -3.317 -1.051 -0.619", "H -2.534 -2.211 -1.254"], "intermediate 1": ["C 1.933 0.140 -2.069", "C 0.630 0.812 -1.603", "C -0.333 1.007 -2.785", "Si -0.118 -0.123 -0.126", "O 0.709 -1.470 0.493", "O -1.570 0.537 0.502", "O 0.782 0.879 1.166", "Si 1.758 2.167 1.285", "O -1.083 -1.304 -1.040", "O -2.057 -3.308 0.459", "O -0.128 -0.220 3.587", "O -2.516 -1.300 2.374", "H 2.396 0.698 -2.902", "H 2.677 0.072 -1.260", "H 1.742 -0.886 -2.427", "H 0.889 1.825 -1.245", "H -1.287 1.463 -2.473", "H 0.113 1.667 -3.550", "H -0.566 0.050 -3.279", "H 1.373 -1.195 1.139", "H -1.386 1.288 1.085", "H 1.115 3.421 0.794", "H 3.029 2.002 0.526", "H 2.114 2.381 2.715", "H -1.824 -0.902 -1.512", "H -1.314 -3.897 0.656", "H -1.670 -2.591 -0.122", "H 0.229 0.194 2.768", "H -0.938 -0.679 3.280", "H -2.379 -2.125 1.856", "H -2.318 -0.603 1.708"], "saddle 2": ["C 2.148 -0.001 -1.826", "C 0.785 0.690 -1.650", "C 0.104 0.915 -3.011", "Si -0.308 -0.264 -0.447", "O 0.376 -1.490 0.475", "O -1.671 0.550 0.104", "O 0.601 0.894 1.246", "Si 1.617 2.134 1.384", "O -1.127 -1.383 -1.436", "O -1.370 -3.294 1.567", "O -0.764 0.155 3.463", "O -2.994 -1.059 2.029", "H 2.793 0.570 -2.517", "H 2.687 -0.101 -0.872", "H 2.028 -1.013 -2.249", "H 0.959 1.687 -1.214", "H -0.882 1.399 -2.907", "H 0.725 1.564 -3.652", "H -0.044 -0.034 -3.552", "H 0.882 -1.070 1.192", "H -1.391 1.240 0.728", "H 1.121 3.384 0.724", "H 2.966 1.874 0.794", "H 1.850 2.489 2.818", "H -1.698 -0.995 -2.111", "H -0.701 -2.707 1.134", "H -1.676 -3.885 0.862", "H -0.245 0.438 2.662", "H -1.562 -0.269 3.087", "H -2.533 -1.917 1.886", "H -2.674 -0.499 1.289"], "the products' complex": ["C -0.163 -2.364 -0.907", "C 1.296 -1.899 -1.080", "C 1.668 -1.776 -2.568", "Si 1.614 -0.320 -0.136", "O 1.308 -0.506 1.481", "O 0.758 0.946 -0.723", "O -1.656 1.197 0.167", "Si -2.924 1.143 -0.831", "O 3.223 0.024 -0.281", "O -0.855 3.192 1.684", "O 1.461 2.060 2.766", "O -1.305 -0.531 2.095", "H -0.427 -2.524 0.150", "H -0.870 -1.625 -1.319", "H -0.334 -3.314 -1.442", "H 1.954 -2.662 -0.622", "H 2.723 -1.493 -2.710", "H 1.504 -2.733 -3.092", "H 1.047 -1.015 -3.071", "H 0.354 -0.589 1.759", "H -0.202 1.052 -0.404", "H -2.517 0.951 -2.257", "H -3.857 0.021 -0.503", "H -3.741 2.395 -0.789", "H 3.546 0.855 0.099", "H -1.534 3.343 2.359", "H -1.221 2.458 1.103", "H 0.642 2.468 2.403", "H 1.478 1.165 2.370", "H -1.449 -0.061 2.929", "H -1.522 0.141 1.372"]}, "run_times": ["search by a learned potential (OrbMol-v2) plus a model of solvation (31 atoms): 728 s on 32 vCPUs (Intel Xeon).", "convergence of saddles, with the descents to their ends, by B3LYP-D4 in C-PCM water, in PySCF, 2 runs (31 atoms): 755 to 871 s each on 8 vCPUs (Intel Xeon).", "relaxation of the lowest candidates by B3LYP-D4 in C-PCM water, in PySCF, 4 runs (20 to 31 atoms): 203 to 651 s each on 8 vCPUs (AMD EPYC, Intel Xeon).", "vibrations by B3LYP-D4 in C-PCM water, in PySCF, 5 runs (31 atoms): 629 to 750 s each on 32 vCPUs (AMD EPYC, Intel Xeon).", "search by a learned potential (OrbMol-v2) plus a model of solvation, 3 runs (11 to 20 atoms): 78 to 364 s each on 16 vCPUs (AMD EPYC).", "vibrations by B3LYP-D4 in C-PCM water, in PySCF, 2 runs (17 to 20 atoms): 165 to 254 s each on 16 vCPUs (AMD EPYC, Intel Xeon).", "relaxation of the lowest candidates by B3LYP-D4 in C-PCM water, in PySCF, 4 runs (3 to 17 atoms): 17 to 207 s each on 4 vCPUs (AMD EPYC).", "vibrations by B3LYP-D4 in C-PCM water, in PySCF, 3 runs (3 to 11 atoms): 7 to 101 s each on 4 vCPUs (AMD EPYC).", "search by a learned potential (OrbMol-v2) plus a model of solvation, 2 runs (3 to 6 atoms): 10 to 18 s each on 4 vCPUs (AMD EPYC).", "def2-TZVPD single points in PySCF, in four functionals in SMD water, and in ωB97M-V also in C-PCM and a vacuum, 5 runs (31 atoms): 608 to 1,298 s each on 8 vCPUs (AMD EPYC, Intel Xeon).", "def2-TZVPD single points in PySCF, in four functionals in SMD water, and in ωB97M-V also in C-PCM and a vacuum, 5 runs (3 to 20 atoms): 18 to 380 s each on 4 vCPUs (AMD EPYC)."]}